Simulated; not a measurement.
{"material": "I4/mmm XeF₂(110) on I4/mmm Ba₂HfS₄(001)", "family": "junctions of semiconductors and insulators", "design": {"substrate": "Ba2HfS4", "film": "XeF2", "fit": 1}, "method": "One abrupt interface between two stoichiometric slabs in vacuum, at 0 K, with the film strained to the substrate. Indices are on the axes of each space group's standard setting. Each crystal was relaxed beforehand in r²SCAN+rVV10 in VASP. The learned potential PET-MAD ranked its faces and endings, and with D3 chose the arrangement, and but for magnetic metals and some other magnets set the film's thinning and inner displacements and each slab's far face, which DFT holds as they are. r²SCAN+rVV10 in our DFT code (PAW, 480 eV, dipole correction) relaxed up to 6 Å on each side of the interface, and the same atoms of each slab alone, for up to three pairs of endings. The values are those of the pair with the highest work of separation less the cost of its two cuts, which is the potential's less what the bare slabs gain in DFT. Band edges are those of the unstrained bulk crystals in HSE06, plus any spin–orbit shift from r²SCAN in VASP, lined up by the atoms' potentials in each slab's middle, and followed to the interface along any field there.", "check_against_measurements": {"summary": "The valence offsets were compared with published measurements on 103 pairs, whatever face was measured, and the conduction offsets on 40, many of them derived from measured gaps. They were 0.91 and 0.93 eV off (root mean square). Half of the valence offsets were within 0.38 eV, but 19 missed by over 1 eV, and the worst by 3.9 eV. Sorted afterwards, those with a face that is said to be made neutral by a partly filled plane, or with a warning of a field, did no better than predicting no change, and those with a gap of over 6 eV were about 1.2 eV off. The work and the dipole are unchecked. About a fifth of the library was added after this comparison: most of its magnets, ordered alloys and semimetals, every crystal of over 24 atoms, and those with Pr, Nd or a noble gas.", "properties": {"valence offset": {"bar": "missed, with a mean error in a change of 0.92 eV, against a bar of 0.35 and 1.76 for predicting no change", "least_change_taken_as_resolved": "0.95 eV"}, "conduction offset": {"bar": "missed, with a mean error in a change of 0.70 eV, against a bar of 0.35 and 1.42 for predicting no change", "least_change_taken_as_resolved": "0.95 eV"}}}, "known_limit": "Our DFT code often warns that a k-mesh, which is shifted off Γ, lacks the crystal's symmetry. For 107 bulk crystals with that warning, the HSE06 gaps were within 0.1 eV of VASP's. Its effect on the slabs is untested.", "warnings": ["Nothing tests how far the two crystals would react in time, or whether this interface could be grown. Other faces, endings or oxygen contents can give very different values."], "caution": "Some of these results are doubtful; see the notes after them.", "substrate": {"formula": "Ba2HfS4", "space_group": "I4/mmm", "lattice_lengths_A": [4.922, 4.922, 15.737], "face": "(001)", "cells_in_the_ending": 1, "outer_planes_before_relaxing": "S, Ba at 0.3 Å, HfS₂ at 2.6 Å", "on_the_relaxed_bare_face": "each element's outermost atom lies at a depth of 0.0 Å for S, 0.4 Å for Ba and 2.5 Å for Hf", "hse06_gap_eV": 1.62, "r2scan_rvv10_gap_without_spin_orbit_coupling_eV": 1.15, "spin_orbit_coupling_included": true, "bare_ionisation_energy_eV": 4.9, "bare_electron_affinity_eV": 3.27}, "film": {"formula": "XeF2", "space_group": "I4/mmm", "lattice_lengths_A": [4.113, 4.113, 7.028], "face": "(110)", "cells_in_the_ending": 1, "outer_planes_before_relaxing": "XeF₂, XeF₂ at 2.9 Å", "on_the_relaxed_bare_face": "each element's outermost atom lies at a depth of 0.0 Å for F and 0.0 Å for Xe", "note": "The lattice lengths are the unstrained crystal's, and the bare levels the strained film's.", "hse06_gap_eV": 3.88, "r2scan_rvv10_gap_without_spin_orbit_coupling_eV": 2.94, "spin_orbit_coupling_included": true, "bare_ionisation_energy_eV": 7.83, "bare_electron_affinity_eV": 3.95}, "fit": "7 cells of XeF₂(110) on 6 of Ba₂HfS₄(001), with [1-13] along [2-10], in 145.4 Å² and 273 atoms; the film is strained by +3.5% and −1.8% in the plane and −0.2% along its normal", "values": {"valence_offset_eV": -1.83, "conduction_offset_eV": 0.43, "work_of_separation_J_per_m2": 0.5, "shortest_distance_across_A": 2.26, "interface_dipole_eV": 1.11, "alignment": "straddling (type I), with the lower conduction edge in Ba₂HfS₄ and the higher valence edge in Ba₂HfS₄"}, "standard_errors": {}, "definitions": {"valence_offset_eV": "The film's valence edge less the substrate's.", "conduction_offset_eV": "The film's conduction edge less the substrate's.", "work_of_separation_J_per_m2": "The energy to part the interface into two relaxed slabs, with the film still strained.", "shortest_distance_across_A": "The shortest distance between an atom of the substrate and one of the film.", "interface_dipole_eV": "How far joining raises the film's levels against the substrate's, from where a common vacuum level puts them."}, "search": ["the learned potential PET-MAD, with D3's dispersion, relaxed 32 placings, and has a work of separation of 0.68 J/m² for this one", "Ba₂HfS₄ ends, before relaxing and in one cell of its face, in S, Ba at 0.3 Å, HfS₂ at 2.6 Å", "XeF₂ ends, before relaxing and in one cell of its face, in XeF₂, XeF₂ at 2.9 Å"], "other_endings": [], "bonding": "shortest distance across 2.26 Å (F–Ba, the film's atom first); contacts within 1.17 times their covalent radii and 0.7 Å of both atoms' shortest: F–Ba 4.1 per nm² at 2.26–2.75 Å", "structure": {"cell_A": [[4.922, 9.844, 0.0], [-9.844, 9.844, 0.0], [0.0, 0.0, 56.0]], "symbols": "S Ba Hf S S Ba S S Ba Hf S S Ba S S Ba Hf S S Ba S S Ba Hf S S Ba S S Ba Hf S S Ba S S Ba Hf S S Ba S S Ba Hf S S Ba S S Ba Hf S S Ba S S Ba Hf S S Ba S S Ba Hf S S Ba S S Ba Hf S S Ba S S Ba Hf S S Ba S S Ba Hf S S Ba S S Ba Hf S S Ba S S Ba Hf S S Ba S S Ba Hf S S Ba S S Ba Hf S S Ba S S Ba Hf S S Ba S Xe F F Xe F F Xe F F Xe F F Xe F F Xe F F Xe F F Xe F F Xe F F Xe F F Xe F F Xe F F Xe F F Xe F F Xe F F Xe F F Xe F F Xe F F Xe F F Xe F F Xe F F Xe F F Xe F F Xe F F Xe F F Xe F F Xe F F Xe F F Xe F F Xe F F Xe F F Xe F F Xe F F Xe F F Xe F F Xe F F Xe F F Xe F F Xe F F Xe F F Xe F F Xe F F Xe F F Xe F F Xe F F Xe F F Xe F F Xe F F Xe F F", "substrate_atoms": 126, "positions_from_the_learned_potential_A": [[-0.0, 9.84, 6.79], [-2.46, 7.38, 7.2], [0.0, 9.84, 9.31], [-2.46, 9.84, 9.35], [0.0, 7.38, 9.35], [-2.46, 7.38, 11.58], [-0.0, 9.84, 11.9], [-2.46, 7.38, 14.65], [-0.0, 9.84, 14.97], [-2.46, 7.38, 17.21], [-0.0, 7.38, 17.21], [-2.46, 9.84, 17.21], [-4.92, 4.92, 19.45], [-2.46, 7.38, 19.77], [-0.0, 9.84, 22.52], [-2.46, 7.38, 22.84], [-4.92, 4.93, 25.22], [-2.46, 4.91, 25.11], [-4.92, 7.39, 25.02], [-2.46, 7.46, 27.55], [-0.14, 14.85, 27.65], [-0.0, 14.76, 6.79], [-2.46, 12.3, 7.2], [0.0, 14.76, 9.31], [-2.46, 14.76, 9.35], [0.0, 12.3, 9.35], [-2.46, 12.31, 11.58], [-0.0, 14.77, 11.9], [-2.46, 12.31, 14.65], [-0.0, 14.77, 14.97], [-2.46, 12.31, 17.21], [-0.0, 12.31, 17.21], [-2.46, 14.77, 17.21], [-4.92, 9.84, 19.45], [-2.46, 12.31, 19.77], [-0.0, 14.77, 22.52], [-2.46, 12.31, 22.84], [-4.92, 9.83, 25.17], [-2.46, 9.85, 25.08], [-4.92, 12.3, 24.98], [-2.48, 12.34, 27.32], [-5.05, 9.92, 27.6], [-4.93, 9.84, 6.79], [-7.38, 7.38, 7.2], [-4.92, 9.84, 9.31], [-7.38, 9.84, 9.35], [-4.92, 7.38, 9.35], [-7.38, 7.38, 11.58], [-4.92, 9.84, 11.9], [-2.46, 17.23, 14.65], [-4.92, 9.84, 14.97], [-2.46, 17.23, 17.21], [-4.92, 7.38, 17.21], [-7.38, 9.84, 17.21], [-4.92, 14.77, 19.45], [-2.46, 17.23, 19.77], [-4.92, 9.84, 22.52], [-2.46, 17.23, 22.84], [-4.94, 14.76, 25.17], [-2.48, 14.78, 25.02], [-4.92, 17.22, 25.11], [-7.37, 7.44, 27.34], [-4.98, 14.62, 27.64], [-4.93, 14.76, 6.79], [-7.38, 12.3, 7.2], [-4.92, 14.76, 9.31], [-7.38, 14.76, 9.35], [-4.92, 12.3, 9.35], [-7.38, 12.31, 11.58], [-4.92, 14.77, 11.9], [-7.38, 12.31, 14.65], [-4.92, 14.77, 14.97], [-7.38, 12.31, 17.21], [-4.92, 12.31, 17.21], [2.46, 4.92, 17.21], [-9.84, 9.84, 19.45], [-7.38, 12.31, 19.77], [-4.92, 14.77, 22.52], [-7.38, 12.31, 22.84], [-0.0, 0.01, 25.15], [-7.38, 9.83, 24.93], [0.02, 2.48, 25.04], [-7.4, 12.22, 27.27], [-9.67, 9.84, 27.58], [4.92, 9.84, 6.79], [2.46, 7.38, 7.2], [-4.92, 19.69, 9.31], [2.46, 9.84, 9.35], [-4.92, 17.23, 9.35], [2.46, 7.38, 11.58], [4.92, 9.84, 11.9], [2.46, 7.38, 14.65], [4.92, 9.84, 14.97], [2.46, 7.38, 17.21], [-4.92, 17.23, 17.21], [2.46, 9.84, 17.21], [0.0, 4.92, 19.45], [2.46, 7.38, 19.77], [4.92, 9.84, 22.52], [2.46, 7.38, 22.84], [-0.0, 4.94, 25.24], [2.46, 4.93, 24.98], [0.01, 7.38, 25.01], [2.5, 7.45, 27.44], [0.19, 4.96, 27.68], [-0.0, 4.92, 6.79], [-2.46, 2.46, 7.2], [0.0, 4.92, 9.31], [-2.46, 4.92, 9.35], [0.0, 2.46, 9.35], [-2.46, 2.46, 11.58], [-0.0, 4.92, 11.9], [2.46, 12.31, 14.65], [-0.0, 4.92, 14.97], [2.46, 12.31, 17.21], [-0.0, 2.46, 17.21], [-2.46, 4.92, 17.21], [0.0, 9.84, 19.45], [2.46, 12.31, 19.77], [-0.0, 4.92, 22.52], [2.46, 12.31, 22.84], [0.0, 9.84, 25.21], [2.47, 9.84, 25.06], [-0.02, 12.31, 25.08], [2.44, 12.25, 27.56], [0.05, 9.77, 27.63], [-7.4, 12.74, 49.15], [-6.99, 14.73, 49.15], [3.45, 7.94, 49.21], [3.15, 6.41, 46.16], [3.55, 8.4, 46.19], [-7.09, 14.26, 46.17], [-7.39, 12.75, 43.19], [-6.94, 14.72, 43.19], [3.41, 7.96, 43.19], [3.16, 6.42, 40.29], [3.61, 8.39, 40.28], [-7.14, 14.29, 40.29], [-7.39, 12.75, 37.39], [-6.94, 14.72, 37.38], [3.41, 7.96, 37.39], [3.14, 6.41, 34.47], [3.56, 8.4, 34.31], [-7.11, 14.27, 34.51], [-3.45, 15.3, 30.88], [-6.48, 14.83, 31.83], [3.4, 7.83, 29.89], [0.34, 7.11, 49.15], [0.74, 9.1, 49.15], [1.34, 12.16, 49.21], [1.04, 10.63, 46.16], [1.44, 12.62, 46.19], [0.65, 8.64, 46.17], [0.34, 7.12, 43.19], [0.8, 9.1, 43.19], [1.3, 12.18, 43.19], [1.05, 10.64, 40.29], [1.5, 12.61, 40.28], [0.59, 8.66, 40.29], [0.34, 7.12, 37.39], [0.8, 9.1, 37.38], [1.3, 12.18, 37.39], [1.04, 10.58, 34.3], [1.4, 12.58, 34.31], [0.66, 8.59, 34.25], [4.21, 9.46, 30.96], [1.05, 8.95, 31.18], [2.51, 11.51, 29.7], [-1.77, 11.33, 49.15], [-1.37, 13.32, 49.15], [-5.69, 6.53, 49.21], [-1.07, 14.85, 46.16], [-5.59, 6.99, 46.19], [-1.46, 12.86, 46.17], [-1.77, 11.34, 43.19], [-1.31, 13.32, 43.19], [-5.73, 6.55, 43.19], [-1.06, 14.86, 40.29], [-5.53, 6.99, 40.28], [-1.51, 12.88, 40.29], [-1.77, 11.34, 37.39], [-1.31, 13.32, 37.38], [-5.73, 6.55, 37.39], [-1.07, 14.88, 34.26], [-5.61, 7.03, 34.37], [-1.47, 12.89, 34.06], [-2.99, 4.77, 31.24], [-1.76, 12.57, 29.77], [-5.62, 6.79, 31.27], [-3.88, 15.55, 49.15], [-3.48, 17.54, 49.15], [-7.8, 10.75, 49.21], [-8.1, 9.22, 46.16], [-7.7, 11.21, 46.19], [-3.57, 17.07, 46.17], [-3.87, 15.56, 43.19], [-3.42, 17.53, 43.19], [-7.84, 10.77, 43.19], [-8.09, 9.23, 40.29], [-7.64, 11.21, 40.28], [-3.62, 17.1, 40.29], [-3.87, 15.56, 37.39], [-3.42, 17.53, 37.38], [-7.84, 10.77, 37.39], [-8.13, 9.28, 34.29], [-7.73, 11.26, 34.39], [-3.6, 17.14, 34.08], [-5.18, 8.76, 31.29], [-3.1, 17.12, 29.91], [-7.53, 11.43, 29.83], [3.85, 9.93, 49.15], [-0.66, 2.07, 49.15], [-0.07, 5.13, 49.21], [-0.36, 3.59, 46.16], [0.04, 5.59, 46.19], [-0.76, 1.61, 46.17], [3.86, 9.93, 43.19], [-0.61, 2.07, 43.19], [-0.11, 5.15, 43.19], [-0.36, 3.61, 40.29], [0.09, 5.58, 40.28], [-0.81, 1.63, 40.29], [3.86, 9.93, 37.39], [-0.61, 2.07, 37.38], [-0.11, 5.15, 37.39], [-0.42, 3.58, 34.38], [0.01, 5.57, 34.27], [-0.82, 1.6, 34.49], [-7.01, 13.1, 30.95], [0.14, 1.14, 31.91], [0.33, 4.97, 31.45], [-3.18, 4.3, 49.15], [-2.77, 6.29, 49.15], [-2.17, 9.35, 49.21], [-2.47, 7.81, 46.16], [-2.07, 9.8, 46.19], [-2.87, 5.82, 46.17], [-3.17, 4.31, 43.19], [-2.72, 6.28, 43.19], [-2.22, 9.37, 43.19], [-2.47, 7.83, 40.29], [-2.02, 9.8, 40.28], [-2.92, 5.85, 40.29], [-3.17, 4.31, 37.39], [-2.72, 6.28, 37.38], [-2.22, 9.37, 37.39], [-2.52, 7.83, 34.56], [-2.15, 9.82, 34.62], [-2.91, 5.83, 34.49], [0.63, 6.98, 31.36], [-2.55, 8.26, 29.68], [-1.43, 9.25, 32.13], [-5.29, 8.52, 49.15], [-4.88, 10.51, 49.15], [-4.28, 13.57, 49.21], [-4.58, 12.03, 46.16], [-4.18, 14.02, 46.19], [-4.98, 10.04, 46.17], [-5.28, 8.53, 43.19], [-4.83, 10.5, 43.19], [-4.33, 13.58, 43.19], [-4.58, 12.04, 40.29], [-4.13, 14.02, 40.28], [-5.03, 10.07, 40.29], [-5.28, 8.53, 37.39], [-4.83, 10.5, 37.38], [-4.33, 13.58, 37.39], [-4.6, 12.07, 34.4], [-4.17, 14.05, 34.47], [-5.02, 10.08, 34.25], [-1.55, 10.87, 31.01], [-4.77, 10.76, 31.28], [-3.79, 13.51, 31.69]], "relaxed_positions_A": [[-0.0, 9.84, 6.79], [-2.46, 7.38, 7.2], [0.0, 9.84, 9.31], [-2.46, 9.84, 9.35], [0.0, 7.38, 9.35], [-2.46, 7.38, 11.58], [0.0, 9.84, 11.9], [-2.46, 7.38, 14.65], [0.0, 9.84, 14.97], [-2.46, 7.38, 17.21], [0.0, 7.38, 17.21], [-2.46, 9.84, 17.21], [-4.92, 4.92, 19.45], [-2.46, 7.38, 19.77], [0.0, 9.84, 22.52], [-2.46, 7.38, 22.84], [-4.91, 4.93, 25.17], [-2.46, 4.93, 25.14], [-4.93, 7.39, 25.04], [-2.47, 7.45, 27.57], [-0.18, 14.82, 27.61], [-0.0, 14.76, 6.79], [-2.46, 12.3, 7.2], [0.0, 14.76, 9.31], [-2.46, 14.76, 9.35], [0.0, 12.3, 9.35], [-2.46, 12.31, 11.58], [0.0, 14.77, 11.9], [-2.46, 12.31, 14.65], [0.0, 14.77, 14.97], [-2.46, 12.31, 17.21], [0.0, 12.31, 17.21], [-2.46, 14.77, 17.21], [-4.92, 9.84, 19.45], [-2.46, 12.31, 19.77], [0.0, 14.77, 22.52], [-2.46, 12.31, 22.84], [-4.91, 9.84, 25.14], [-2.46, 9.85, 25.07], [-4.93, 12.3, 25.02], [-2.47, 12.34, 27.26], [-5.03, 9.89, 27.6], [-4.93, 9.84, 6.79], [-7.38, 7.38, 7.2], [-4.92, 9.84, 9.31], [-7.38, 9.84, 9.35], [-4.92, 7.38, 9.35], [-7.38, 7.38, 11.58], [-4.92, 9.84, 11.9], [-2.46, 17.23, 14.65], [-4.92, 9.84, 14.97], [-2.46, 17.23, 17.21], [-4.92, 7.38, 17.21], [-7.38, 9.84, 17.21], [-4.92, 14.77, 19.45], [-2.46, 17.23, 19.77], [-4.92, 9.84, 22.52], [-2.46, 17.23, 22.84], [-4.93, 14.77, 25.13], [-2.47, 14.78, 25.02], [-4.93, 17.23, 25.07], [-7.38, 7.43, 27.29], [-4.97, 14.7, 27.61], [-4.93, 14.76, 6.79], [-7.38, 12.3, 7.2], [-4.92, 14.76, 9.31], [-7.38, 14.76, 9.35], [-4.92, 12.3, 9.35], [-7.38, 12.31, 11.58], [-4.92, 14.77, 11.9], [-7.38, 12.31, 14.65], [-4.92, 14.77, 14.97], [-7.38, 12.31, 17.21], [-4.92, 12.31, 17.21], [2.46, 4.92, 17.21], [-9.84, 9.84, 19.45], [-7.38, 12.31, 19.77], [-4.92, 14.77, 22.52], [-7.38, 12.31, 22.84], [-0.01, 0.01, 25.1], [-7.38, 9.84, 24.96], [0.01, 2.47, 25.07], [-7.4, 12.22, 27.26], [-9.67, 9.81, 27.56], [4.92, 9.84, 6.79], [2.46, 7.38, 7.2], [-4.92, 19.69, 9.31], [2.46, 9.84, 9.35], [-4.92, 17.23, 9.35], [2.46, 7.38, 11.58], [4.92, 9.84, 11.9], [2.46, 7.38, 14.65], [4.92, 9.84, 14.97], [2.46, 7.38, 17.21], [-4.92, 17.23, 17.21], [2.46, 9.84, 17.21], [0.0, 4.92, 19.45], [2.46, 7.38, 19.77], [4.92, 9.84, 22.52], [2.46, 7.38, 22.84], [-0.01, 4.94, 25.2], [2.46, 4.92, 25.01], [0.02, 7.39, 25.03], [2.53, 7.43, 27.41], [0.2, 4.98, 27.65], [-0.0, 4.92, 6.79], [-2.46, 2.46, 7.2], [0.0, 4.92, 9.31], [-2.46, 4.92, 9.35], [0.0, 2.46, 9.35], [-2.46, 2.46, 11.58], [0.0, 4.92, 11.9], [2.46, 12.31, 14.65], [0.0, 4.92, 14.97], [2.46, 12.31, 17.21], [0.0, 2.46, 17.21], [-2.46, 4.92, 17.21], [0.0, 9.84, 19.45], [2.46, 12.31, 19.77], [0.0, 4.92, 22.52], [2.46, 12.31, 22.84], [0.0, 9.85, 25.16], [2.47, 9.85, 25.09], [-0.02, 12.31, 25.06], [2.45, 12.26, 27.57], [-0.0, 9.8, 27.61], [-7.42, 12.75, 49.07], [-7.02, 14.73, 49.06], [3.42, 7.95, 49.13], [3.13, 6.41, 46.07], [3.53, 8.4, 46.1], [-7.12, 14.27, 46.08], [-7.42, 12.75, 43.11], [-6.96, 14.73, 43.1], [3.38, 7.97, 43.11], [3.13, 6.43, 40.2], [3.58, 8.4, 40.2], [-7.17, 14.29, 40.2], [-7.42, 12.75, 37.3], [-6.96, 14.73, 37.29], [3.38, 7.97, 37.3], [3.16, 6.42, 34.44], [3.57, 8.4, 34.36], [-7.11, 14.3, 34.47], [-3.42, 15.26, 30.86], [-6.53, 14.79, 31.77], [3.48, 7.81, 29.89], [0.31, 7.12, 49.07], [0.72, 9.11, 49.06], [1.31, 12.17, 49.13], [1.02, 10.63, 46.07], [1.42, 12.62, 46.1], [0.62, 8.64, 46.08], [0.32, 7.13, 43.11], [0.77, 9.1, 43.1], [1.27, 12.18, 43.11], [1.02, 10.64, 40.2], [1.47, 12.62, 40.2], [0.57, 8.67, 40.2], [0.32, 7.13, 37.3], [0.77, 9.1, 37.29], [1.27, 12.18, 37.3], [1.02, 10.62, 34.26], [1.39, 12.59, 34.3], [0.65, 8.64, 34.24], [4.26, 9.44, 30.93], [1.05, 8.91, 31.07], [2.64, 11.53, 29.7], [-1.8, 11.34, 49.07], [-1.39, 13.33, 49.06], [-5.72, 6.54, 49.13], [-1.09, 14.85, 46.07], [-5.62, 7.0, 46.1], [-1.49, 12.86, 46.08], [-1.79, 11.35, 43.11], [-1.34, 13.32, 43.1], [-5.76, 6.56, 43.11], [-1.09, 14.86, 40.2], [-5.56, 6.99, 40.2], [-1.54, 12.89, 40.2], [-1.79, 11.35, 37.3], [-1.34, 13.32, 37.29], [-5.76, 6.56, 37.3], [-1.07, 14.88, 34.26], [-5.61, 7.01, 34.31], [-1.48, 12.91, 34.19], [-3.08, 4.58, 31.14], [-1.84, 12.47, 29.78], [-5.62, 6.78, 31.35], [-3.91, 15.56, 49.07], [-3.5, 17.55, 49.06], [-7.83, 10.76, 49.13], [-8.12, 9.23, 46.07], [-7.72, 11.22, 46.1], [-3.6, 17.08, 46.08], [-3.9, 15.57, 43.11], [-3.45, 17.54, 43.1], [-7.87, 10.78, 43.11], [-8.12, 9.24, 40.2], [-7.67, 11.21, 40.2], [-3.65, 17.11, 40.2], [-3.9, 15.57, 37.3], [-3.45, 17.54, 37.29], [-7.87, 10.78, 37.3], [-8.13, 9.26, 34.29], [-7.72, 11.23, 34.32], [-3.6, 17.13, 34.2], [-5.24, 8.75, 31.31], [-3.09, 17.06, 29.88], [-7.54, 11.38, 29.87], [3.83, 9.93, 49.07], [-0.69, 2.08, 49.06], [-0.09, 5.14, 49.13], [-0.39, 3.6, 46.07], [0.01, 5.59, 46.1], [-0.79, 1.61, 46.08], [3.83, 9.94, 43.11], [-0.64, 2.07, 43.1], [-0.14, 5.15, 43.11], [-0.39, 3.61, 40.2], [0.07, 5.59, 40.2], [-0.84, 1.64, 40.2], [3.83, 9.94, 37.3], [-0.64, 2.07, 37.29], [-0.14, 5.15, 37.3], [-0.41, 3.62, 34.35], [0.02, 5.59, 34.26], [-0.84, 1.66, 34.49], [-7.05, 13.06, 30.94], [0.16, 1.11, 31.9], [0.28, 4.99, 31.45], [-3.21, 4.31, 49.07], [-2.8, 6.29, 49.06], [-2.2, 9.35, 49.13], [-2.5, 7.82, 46.07], [-2.1, 9.81, 46.1], [-2.9, 5.83, 46.08], [-3.2, 4.32, 43.11], [-2.75, 6.29, 43.1], [-2.24, 9.37, 43.11], [-2.5, 7.83, 40.2], [-2.04, 9.81, 40.2], [-2.95, 5.86, 40.2], [-3.2, 4.32, 37.3], [-2.75, 6.29, 37.29], [-2.24, 9.37, 37.3], [-2.54, 7.83, 34.5], [-2.18, 9.82, 34.57], [-2.92, 5.86, 34.46], [0.59, 6.96, 31.28], [-2.49, 8.1, 29.77], [-1.37, 9.21, 32.13], [-5.32, 8.53, 49.07], [-4.91, 10.51, 49.06], [-4.31, 13.57, 49.13], [-4.61, 12.04, 46.07], [-4.21, 14.03, 46.1], [-5.01, 10.05, 46.08], [-5.31, 8.53, 43.11], [-4.86, 10.51, 43.1], [-4.35, 13.59, 43.11], [-4.6, 12.05, 40.2], [-4.15, 14.03, 40.2], [-5.06, 10.08, 40.2], [-5.31, 8.53, 37.3], [-4.86, 10.51, 37.29], [-4.35, 13.59, 37.3], [-4.6, 12.1, 34.38], [-4.19, 14.07, 34.46], [-5.04, 10.13, 34.29], [-1.57, 10.78, 30.97], [-4.9, 10.74, 31.28], [-3.77, 13.51, 31.71]], "largest_force_eV_per_A": 0.07}, "notes_on_the_results": {"warnings": ["The joined cell has next to no gap in r²SCAN, so the offsets depend on how the states there are filled.", "The joined cell has rearranged, moving an atom of F in XeF₂ by 2.5 Å, and another search could end elsewhere.", "The crystals have begun to react or mix, and the values include that. These atoms have lost at least half of their shortest bonds to their own crystal, and are bonded to the other: 2 F of XeF₂ (from Xe to Ba).", "XeF₂ relaxed to a volume 9% under that of the measured structure from which it started."]}, "run_times": ["structure search with the learned potential PET-MAD and D3 (273 atoms): 604 s on 16 vCPUs (AMD EPYC).", "r²SCAN+rVV10 potentials and edges of a bulk crystal in our DFT code, 2 runs (3 to 7 atoms): 5 to 10 s each on 16 vCPUs (AMD EPYC).", "HSE06 band edges of a bulk crystal in our DFT code, 2 runs (3 to 7 atoms): 7 to 9 s each on 16 vCPUs (AMD EPYC).", "r²SCAN+rVV10 relaxation of a slab in our DFT code, 3 runs (126 to 273 atoms): 189 to 2,405 s each on 16 vCPUs (Intel Xeon).", "r²SCAN+rVV10 single point of a slab in our DFT code, 3 runs (126 to 273 atoms): 104 to 608 s each on 16 vCPUs (Intel Xeon)."]}